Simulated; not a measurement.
{"formula": "Tl3MnIn3Br8", "space_group": "R-3m", "property": "Bader charges", "method": {"name": "r²SCAN+U+rVV10 (U = 1.7 eV on Mn), with Bader's analysis of the density", "program": "our DFT code", "known_error": "In our tests on over 100 crystals, our DFT code's and VASP's mean charges of an element differed by 0.01 e in the median, and by about 0.3 e at most, in perchlorates, where our DFT code's match a calculation with all the electrons."}, "notes": ["A Bader charge is not an oxidation state: in a salt it's usually smaller, and in an alloy it also counts how the atoms share the space.", "Our own script averages the atoms' charges, and gives any maximum of the density on a bond between two like atoms of a non-metal or metalloid to those atoms.", "The values leave out spin–orbit coupling.", "The remaining notes are on the crystal's structure and ground state.", "In our tests on five chlorides and bromides, the gap in r²SCAN with a U was up to 1.5 eV too narrow.", "With spin–orbit coupling a gap in r²SCAN+U+rVV10 is usually too narrow, so it needn't be nearer the real one than the gap without.", "r²SCAN+U+rVV10 can choose the wrong magnetic order, or give one to a crystal that really has none."], "caution": "The crystal's structure or ground state is in some doubt; see the notes after the results.", "structure": {"cell": {"a": 9.193, "c": 22.561}, "sites": [["Tl", "9d", 0.5, 0, 0.5], ["Mn", "3a", 0, 0, 0], ["In", "9e", 0.5, 0, 0], ["Br", "6c", 0, 0, 0.251], ["Br", "18h", 0.1405, 0.8595, 0.0696]], "relaxed_in": "r²SCAN+U+rVV10 (U = 1.7 eV on Mn)", "starting_structure": "a calculated one from the Alexandria database"}, "values": {"mean_charges_e": {"Tl": 0.67, "Mn": 1.36, "In": 0.73, "Br": -0.7}, "mean_basin_volumes_Å3": {"Tl": 32.9, "Mn": 12.7, "In": 31.8, "Br": 37.6}}, "ground_state": {"method": "r²SCAN+U+rVV10", "program": "our DFT code", "energy_above_hull_meV_per_atom": 72, "magnetic_order": "antiferromagnetic"}, "notes_on_the_results": {"notes": ["The basins leave out 8% of the cell, where the density is under 0.001 electrons per bohr³.", "The remaining notes are on the crystal's structure and ground state.", "The spins lie 9.2 Å or more apart and hardly couple, so they would be paramagnetic at all but the lowest temperatures.", "The ground state's band edges weren't searched for again with spin–orbit coupling, so its gap with that may be too wide."]}, "run_times": {"this_property": ["Our DFT code, r²SCAN+U+rVV10 single point with Bader charges (30 atoms, 32 k-points, spin-polarised): 1.9 min on 16 vCPUs (Intel Xeon)."]}}